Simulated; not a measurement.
{"material": "amorphous Sb₁₁Se₈₉", "family": "selector and phase-change alloys", "design": {"base": "Se", "second": "Sb", "second_percent": 11, "third": null, "third_percent": 0, "fourth": null, "fourth_percent": 0}, "nominal_atomic_percent": {"Sb": 11.0, "Se": 89.0}, "method": "A learned potential (a NEP) made 4 melts of about 100 atoms at 1400 K. The DFT code then cooled them on r²SCAN+rVV10's own forces, from 1200 to 300 K at 14 K/ps under 0.3 GPa, at Γ, with large-core PAW datasets, a cutoff of 300 eV, a smearing of 0.15 eV, steps of 10 fs and a loose convergence of the electrons. It then relaxed the atoms and the volume at 0 K, with its usual datasets. The load was chosen to bring six trial glasses near their measured densities when a learned potential cooled them. So fast a quench leaves more disorder than a real glass has, and the composition may really crystallise or unmix. The DFT code calculated the cells in r²SCAN+rVV10 at Γ, without spin. A cell counts as relaxed if no force is over 0.15 eV/Å. A learned potential proposes how the ions follow a strain or a field, and directions in which it slides are pinned. That can leave one cell's modulus a fifth too high. The moduli are Voigt's averages, an upper bound. Neighbours are counted within 0.4 Å of the sum of their covalent radii but not across four-membered rings, and their means are over the atoms. The mean bond length averages each kind of bond's median. The formation energy is from the elements' crystals, in the same build and at the same cutoff but on their own k-meshes, with no correction. The electrons' responses are plain r²SCAN's. ε∞ and the Born charges are by perturbation theory, on a shifted 2×2×2 mesh. The spectrum is the DFT code's, of independent electrons on a 2×2×2 mesh, with the empty bands raised by HSE06's shift. Tauc's line is fitted where α is 100,000 to 400,000 per cm. The index is at 1550 nm, from that spectrum alone. The index leaves out the defects' absorption, below the Tauc gap or under 0.25 eV in r²SCAN. From that cut up to the foot of the range of Tauc's fit, or to 0.2 eV above the cut if that is higher, ε₂ is capped by a curve of Tauc's form, (1 − cut/E)², which is scaled to meet the spectrum there, so that ε₂ falls to zero with no step. That shape is a choice. The index's standard error holds the cut and the cap still. A nearly gapless cell's index can be a fifth from the others'.", "check_against_measurements": "None of these values has been checked against measurements.", "density_g_per_cm3": {"mean": 4.419, "standard_error": 0.071, "cells": 4}, "youngs_modulus_gpa": null, "refractive_index": {"mean": 2.691, "standard_error": 0.051, "cells": 4}, "static_dielectric_constant": {"mean": 9.379, "standard_error": 0.466, "cells": 4}, "tauc_gap_ev": {"mean": 1.573, "standard_error": 0.086, "cells": 4}, "mean_coordination": {"mean": 2.109, "standard_error": 0.004, "cells": 4}, "mean_bond_length_angstrom": {"mean": 2.437, "standard_error": 0.004, "cells": 4}, "formation_energy_ev_per_atom": {"mean": 0.016, "standard_error": 0.004, "cells": 4}, "reuss_lower_bound_on_youngs_modulus_gpa": null, "neighbours": {"Sb": {"Se": {"number": 3.0, "median_distance_angstrom": 2.617}}, "Se": {"Sb": {"number": 0.369, "median_distance_angstrom": 2.617}, "Se": {"number": 1.631, "median_distance_angstrom": 2.356}}}, "spectrum": {"note": "Near and below the gap it includes the defect states that so fast a quench leaves. There one cell's transition can dominate, and so coarse a mesh can exaggerate it.", "photon_energy_ev": [0.6, 1.1, 1.6, 2.1, 2.6, 3.1, 3.6, 4.1, 4.6], "epsilon_2": [0.0, 0.0, 0.027, 1.857, 5.064, 7.494, 8.721, 9.081, 8.479]}, "each_cells_hse06_gap_between_levels_at_gamma_ev": [1.865, 1.923, 1.71, 1.669], "hse06_shift_of_the_spectrum_ev": 0.552, "each_cells_refractive_index": [2.66, 2.575, 2.701, 2.821], "notes_on_the_results": {"why_null": "Values of youngs_modulus_gpa and reuss_lower_bound_on_youngs_modulus_gpa that aren't known to be sound are left out.", "remarks": ["HSE06's highest filled and lowest empty levels at Γ may be a defect's.", "HSE06's shift is how much further apart it puts the six levels on each side of the gap, on average, than r²SCAN does.", "Tauc's line is fitted to the cells' mean r²SCAN spectrum of independent electrons, raised by HSE06's shift, where α is 100,000 to 400,000 cm⁻¹.", "The cells that have a spectrum have a mean density of 4.419 g/cm³.", "The index depends on the place and the shape of its cut. With a linear ramp from 0.2 eV below the cut to 0.2 eV above it, in place of the cap, it would be 2.691."]}, "run_times": ["melt and quench on a learned NEP in LAMMPS, and an anneal on PET-MAD-S 1.6, of which only 4 hot melts are used here, 6 runs (97 to 104 atoms): 907 to 1,005 s each on 4 vCPUs (AMD EPYC).", "r²SCAN+rVV10 dynamics in the DFT code, for one of a quench's four stages, 16 runs (97 to 104 atoms): 2,729 to 6,317 s each on 16 vCPUs (Intel Xeon).", "r²SCAN+rVV10 relaxation, 4 runs (97 to 104 atoms): 154 to 440 s each on 8 vCPUs (AMD EPYC, Intel Xeon).", "r²SCAN+rVV10 elastic constants in the DFT code, with the ions' moves proposed by the learned potential PET-MAD-S 1.6, 4 runs (97 to 104 atoms): 200 to 501 s each on 16 vCPUs (AMD EPYC, Intel Xeon).", "r²SCAN optical spectrum and HSE06 levels in the DFT code, 4 runs (97 to 104 atoms): 243 to 378 s each on 16 vCPUs (Intel Xeon).", "r²SCAN response to a field in the DFT code, 4 runs (97 to 104 atoms): 387 to 1,143 s each on 16 vCPUs (AMD EPYC, Intel Xeon).", "r²SCAN+rVV10 force constants in the DFT code, along moves proposed by the learned potential PET-MAD-S 1.6, 4 runs (97 to 104 atoms): 132 to 204 s each on 16 vCPUs (AMD EPYC, Intel Xeon)."]}